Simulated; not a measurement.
{"formula": "FeCu4Au5", "space_group": "P4/mmm", "property": "relaxed structure and formation energy", "method": {"name": "r²SCAN", "program": "our DFT code", "known_error": "On magnetic metals in our tests, it missed measured formation enthalpies by 0.08 eV per atom and volumes by 2% on average. Its competing phases and elements may have used any of our builds. Put on one zero, their energies agreed within 0.13 meV per atom in nine of ten, but about one magnetic run in fifty ended in another state."}, "notes": ["A learned potential took the relaxation's first steps, and DFT finished it. No distortion of lower symmetry was looked for, except any that an order of spins or orbitals brings, so the crystal may be unstable against one.", "The values with spin–orbit coupling rest on a further run, with no atom moved and the spins started along c. All the others leave it out. In our tests on six compounds, our DFT code and VASP differed by 0.01 eV per atom on average in the coupling's effect on the formation energy.", "The hull is built from a list of measured and predicted phases of these elements, in the same method. Most of those were relaxed by a learned potential and then loosely by DFT, which in a few left the potential's cell as it was.", "In our tests the cohesive energies of 22 transition metals missed by 0.4 eV per atom on average, and a compound carries its elements' errors in proportion.", "The states at the Fermi level are averaged over about 0.1 eV.", "A label such as Cu1 counts that element's sites, in the structure's order.", "The formation energy is relative to ferromagnetic bcc Fe, fcc Cu and fcc Au.", "Our list of phases has no other structure of this formula, so none was compared.", "r²SCAN puts the magnetic metals Cr, Fe and Co too low in energy beside many of their compounds, so one that has been made can seem unstable, most of all where that element is among its competing phases. In our tests, the formation energies of CoSb, Co₂P, Zr₂Co, HfCo₂, FeGe, FeSi and Cr₃Si lay about 0.1 to 0.2 eV per atom above measured ones, but those of Pt's alloys with Cr or Fe (CrPt₃, FePt, FePt₃ and Fe₃Pt) lay about as far below.", "r²SCAN can give a metal moments that are too large, or that the real one lacks, and can choose the wrong order."], "values": {"formation_energy_eV_per_atom": -0.018, "energy_above_hull_meV_per_atom": 28, "cohesive_energy_eV_per_atom": 3.75, "band_gap_eV": 0.0, "states_at_fermi_level_per_eV_per_atom": 0.36, "unenhanced_sommerfeld_coefficient_mJ_per_K2_per_mol_of_atoms": 0.85, "density_g_per_cm3": 14.68, "volume_Å3_per_atom": 14.64, "magnetic_order": "antiferromagnetic", "kind_of_order_is_decided_in_this_method": true, "net_moment_μB_per_formula_unit": 0.0, "formation_energy_with_spin_orbit_eV_per_atom": -0.035, "band_gap_with_spin_orbit_eV": 0.0, "states_at_fermi_level_with_spin_orbit_per_eV_per_atom": 0.38, "dimensions_of_bonding": 3, "is_polar": false, "nearest_neighbours_Å": {"Cu–Au": 2.7, "Fe–Au": 2.75}, "neighbours": {"Fe": "8 Au at 2.75 Å and 4 Fe at 2.83 Å [cuboctahedron]", "Cu1": "8 Au (4 at 2.70 and 4 at 2.71 Å) and 4 Cu at 2.83 Å [cuboctahedron]", "Cu2": "8 Au at 2.70 Å and 4 Cu at 2.83 Å [cuboctahedron]", "Au1": "8 Cu at 2.70 Å and 4 Au at 2.83 Å [cuboctahedron]", "Au2": "4 Cu at 2.71 Å, 4 Fe at 2.75 Å and 4 Au at 2.83 Å [cuboctahedron]", "Au3": "8 Cu at 2.70 Å and 4 Au at 2.83 Å [cuboctahedron]"}, "shortest_distances_of_other_pairs_Å": {"Fe–Cu": 3.7}, "lowest_mixture_of_other_formulas": [{"formula": "Cu2Au3", "space_group": "I4/mmm", "share_of_atoms": 0.5, "formation_energy_eV_per_atom": -0.05, "structure_is_from": "Alexandria"}, {"formula": "CuAu", "space_group": "P4/mmm", "share_of_atoms": 0.4, "formation_energy_eV_per_atom": -0.055, "structure_is_from": "the Materials Project"}, {"formula": "Fe", "share_of_atoms": 0.1}], "energy_above_that_mixture_meV_per_atom": 28}, "structure": {"cell": {"a": 2.833, "c": 18.24}, "sites": [["Fe", "1a", 0, 0, 0], ["Cu", "2g", 0, 0, 0.203], ["Cu", "2g", 0, 0, 0.4009], ["Au", "1d", 0.5, 0.5, 0.5], ["Au", "2h", 0.5, 0.5, 0.103], ["Au", "2h", 0.5, 0.5, 0.3018]], "relaxed_in": "r²SCAN", "before_relaxation": {"source": "a calculated one from the Alexandria database", "space_group": "P4/mmm", "cell": {"a": 2.974, "c": 17.11}, "sites": [["Fe", "1a", 0, 0, 0], ["Cu", "2g", 0, 0, 0.2023], ["Cu", "2g", 0, 0, 0.4007], ["Au", "1d", 0.5, 0.5, 0.5], ["Au", "2h", 0.5, 0.5, 0.1021], ["Au", "2h", 0.5, 0.5, 0.3016]]}}, "run_times": {"relaxation_and_ground_state": ["The learned potential PET-OMat, first guess at the structure, which DFT may not use (10 atoms): 7 s on 4 vCPUs (AMD EPYC).", "Our DFT code, r²SCAN single point, 6 runs (10 atoms): from 14 s (64 k-points, spin-polarised) to 33 s (576 k-points, spin-polarised) on 4 vCPUs (AMD EPYC), summing to 2.2 min.", "Our DFT code, r²SCAN single point, 10 runs (spin-polarised): from 11 s (20 atoms, 196 k-points, light settings) to 2.2 min (40 atoms, 288 k-points) on 16 vCPUs (AMD EPYC), summing to 8.1 min.", "Our DFT code, r²SCAN relaxation, 2 runs (10 atoms, spin-polarised, 5 steps): 18 s (324 k-points) and 23 s (576 k-points) on 16 vCPUs (AMD EPYC).", "Our DFT code, r²SCAN single point, 2 runs (20 atoms, spin-polarised, light settings): 36 s (196 k-points) and 37 s (200 k-points) on 16 vCPUs (AMD EPYC).", "Our DFT code, r²SCAN single point with band energies (20 atoms, 288 k-points, bands at 128 k-points, spin-polarised): 58 s on 16 vCPUs (AMD EPYC).", "Our DFT code, r²SCAN single point with density of states (20 atoms, 98 k-points, 784-point k-mesh for the density of states, spin-polarised): 43 s on 16 vCPUs (AMD EPYC).", "Our DFT code, r²SCAN+SOC single point with density of states (20 atoms, 98 k-points, 784-point k-mesh for the density of states): 2.6 min on 16 vCPUs (AMD EPYC).", "Together these used 4.0 vCPU-hours."]}}